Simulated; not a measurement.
{"formula": "Ta2Tc", "space_group": "I4/mmm", "property": "relaxed structure and formation energy", "method": {"name": "r²SCAN", "program": "dft", "known_error": "On alloys and other crystals with few anions or none in our tests, it missed measured formation enthalpies by 0.05 eV per atom and volumes by 1.5% on average. Its competing phases and elements may have used any of our builds. Put on one zero, their energies agreed within 0.13 meV per atom in nine of ten, but about one magnetic run in fifty ended in another state."}, "notes": ["A learned potential took the relaxation's first steps, and DFT finished it. No distortion of lower symmetry was looked for, except any that an order of spins or orbitals brings, so the crystal may be unstable against one.", "The values with spin–orbit coupling rest on a further run, with no atom moved. All the others leave it out.", "The hull is built from a list of measured and predicted phases of these elements, in the same method. Most of those were relaxed by a learned potential and then loosely by DFT, which in a few left the potential's cell as it was.", "In our tests the cohesive energies of 22 transition metals missed by 0.4 eV per atom on average, and a compound carries its elements' errors in proportion.", "The density takes Tc's mass number as 98.", "The states at the Fermi level are averaged over about 0.1 eV.", "The formation energy is relative to bcc Ta and hcp Tc.", "Our list of phases has no other structure of this formula, so none was compared.", "Technetium has no stable isotope, so this crystal is radioactive."], "values": {"formation_energy_eV_per_atom": -0.446, "energy_above_hull_meV_per_atom": 0, "cohesive_energy_eV_per_atom": 7.84, "band_gap_eV": 0.0, "states_at_fermi_level_per_eV_per_atom": 0.33, "unenhanced_sommerfeld_coefficient_mJ_per_K2_per_mol_of_atoms": 0.79, "density_g_per_cm3": 15.32, "volume_Å3_per_atom": 16.62, "magnetic_order": "none", "formation_energy_with_spin_orbit_eV_per_atom": -0.455, "band_gap_with_spin_orbit_eV": 0.0, "states_at_fermi_level_with_spin_orbit_per_eV_per_atom": 0.33, "dimensions_of_bonding": 3, "is_polar": false, "nearest_neighbours_Å": {"Ta–Tc": 2.74}, "neighbours": {"Ta": "5 Tc (4 at 2.74 and 1 at 3.35 Å) and 9 Ta (4 at 2.87, 1 at 3.14 and 4 at 3.18 Å)", "Tc": "10 Ta (8 at 2.74 and 2 at 3.35 Å) and 4 Tc at 3.18 Å"}, "lowest_mixture_of_other_formulas": [{"formula": "Ta5Tc3", "space_group": "P4/mmm", "share_of_atoms": 0.889, "formation_energy_eV_per_atom": -0.483, "structure_is_from": "Alexandria"}, {"formula": "Ta", "space_group": "P-42_1m", "share_of_atoms": 0.111, "formation_energy_eV_per_atom": -0.01, "lies_below_the_elements_reference": true, "structure_is_from": "the Materials Project"}], "energy_above_that_mixture_meV_per_atom": -15}, "structure": {"cell": {"a": 3.184, "c": 9.836}, "sites": [["Ta", "4e", 0, 0, 0.3406], ["Tc", "2a", 0, 0, 0]], "relaxed_in": "r²SCAN", "before_relaxation": {"source": "a calculated one from the Alexandria database", "space_group": "I4/mmm", "cell": {"a": 3.201, "c": 9.883}, "sites": [["Ta", "4e", 0, 0, 0.3402], ["Tc", "2a", 0, 0, 0]]}}, "notes_on_the_results": {"notes": ["The relaxed crystal is itself among the listed phases, one from Alexandria.", "No lower state came from starting with parallel spins."]}, "run_times": {"relaxation_and_ground_state": ["The learned potential PET-MAD, first guess at the structure, which DFT may not use (3 atoms): 14 s on 4 vCPUs (Intel Xeon).", "r²SCAN single point, 4 runs (3 atoms): from 6 s (200 k-points, spin-polarised) to 10 s (800 k-points, spin-polarised, light settings) on 4 vCPUs (Intel Xeon), summing to 31 s.", "r²SCAN relaxation (3 atoms, 800 k-points, 6 steps): 12 s on 4 vCPUs (Intel Xeon).", "r²SCAN relaxation (3 atoms, 4,608 k-points, 5 steps): 12 s on 16 vCPUs (Intel Xeon).", "r²SCAN single point with band energies (3 atoms, 864 k-points, bands at 349 k-points): 15 s on 4 vCPUs (Intel Xeon).", "r²SCAN single point with density of states (3 atoms, 3,087 k-points): 23 s on 4 vCPUs (Intel Xeon).", "r²SCAN+SOC single point with density of states (3 atoms, 3,087 k-points): 13 s on 16 vCPUs (Intel Xeon).", "Together these used 13 vCPU-minutes."]}}